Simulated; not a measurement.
{"step": "cyclo[CCHCHCHCHCH]* → CHCHCHCHCHC*", "face": "CsCl-type RuSi(110)", "about": "Part of a network of reactions for the thermal atomic layer deposition of RuSi on itself. The slab was cut from the crystal at rev-vdW-DF2's lattice (a = 2.931 Å), and is 6.3 Å thick, with its lowest 50% of atoms held and Ru and Si outermost. In rev-vdW-DF2 it had the lowest surface energy of 8 endings of 5 low-index faces that aren't polar, each in its smallest cell, at chemical potentials midway between those of the film's equilibria with its two neighbouring solids. In rev-vdW-DF2's tests of this slab with Cl, CO and an adatom, a finer k-mesh than the energies' moved an energy of adsorption by up to 0.03 eV (1.5%), a wider cell (where the site was the same) by 0.02 eV (1.1%), and more held layers by 0.04 eV (2.2%), where the percentages are of those energies' mean size. The film is taken to be this form of the crystal, though it may grow in another, or be amorphous.", "method": "Plane-wave PAW DFT in our DFT code. rev-vdW-DF2 made the structures and vibrations, from starts that learned potentials proposed, and r²SCAN+rVV10, optB88-vdW and RPBE are single points on those structures. optB88-vdW is close kin to rev-vdW-DF2, so their agreement shows little, and RPBE has no dispersion, so it binds large fragments too weakly. A star marks what is adsorbed. Each fragment is alone in its cell on a clean face, where a film that grows is crowded and rough. Energies are electronic, with no zero-point energy unless they say so. The slab is Ru32Si32, with its lowest 32 atoms held, in a cell of 0.97 nm² by 25 Å, with a dipole correction. Its k-mesh is 2×2 shifted for structures and 3×3 for energies, which are extrapolated from a Gaussian smearing of 0.2 eV. Each energy had a search for lower electronic states. rev-vdW-DF2's also tested for a magnet, and the other methods have spin only where it found one. Wavenumbers are with the slab held still, so by the reduced mass the stretch of a bond to one of its atoms is too low, by up to about half where that atom is much the lighter. Reactants and products are each at their lowest found, and apart, from runs that aren't among those timed here. Atoms count as bonded within 1.22 times the sum of their covalent radii plus 0.1 Å, and hollows of different stacking aren't told apart.", "search": "The learned potential PET-MAD began 18 scans and 40 guesses with the bonds half made, and refined the lowest, which it also tried at 24 other places. Another learned potential climbed from 32 copies of the lowest tops. DFT tried 3 of the lowest paths, and a lower one may exist. Moves between sites and conformers are taken to be faster than the step. One calculator jumped between all these structures, which is the likely cause of any warning on its trajectory's energy.", "known_errors": ["Against 15 barriers of small molecules on Ru, Rh, Ir and NiAl, derived from measurements (three are those of functionals that match molecular beams, one of them RPBE), the mean absolute error was 0.41 eV (46% of the mean size) in rev-vdW-DF2, 0.50 (55%) in r²SCAN+rVV10, 0.35 (39%) in optB88-vdW and 0.16 (18%) in RPBE. On average rev-vdW-DF2 put the 7 from the gas 0.56 eV (77%) too low, the 5 splittings on the surface 0.29 eV (31%) too low and the 3 recombinations 0.28 eV (22%) too high. In rev-vdW-DF2, 29 differences between them of over 0.2 eV (0.87 on average) were 58% off, and 86% had the right sign. So rev-vdW-DF2 missed our pass mark (0.2 eV and 25%, with differences under 50% off and 85% right in sign). RPBE met it. Trends between faces are barely tested. No measured case had a halogen, a precursor or a large ligand, or was on Mo or a silicide.", "A random 162 steps were searched again on PET-MAD alone, about three times as hard and from another seed. In rev-vdW-DF2 its top was over 0.1 eV lower (about 14% of a typical barrier) in 24, and that much higher in 11. Only 10 of the lower ones were converged saddles that lead to the products, and those were at most 0.5 eV lower.", "As a test of the program alone, VASP made r²SCAN+rVV10 single points on the same structures for 1099 steps of smaller fragments without spin. Its barriers differed from our DFT code's by a mean 0.004 eV (0.6% of their mean size), and by at most 0.03."], "outcome": "The top is a saddle that was converged on DFT's forces, with a negative curvature along its mode. DFT relaxations from its two sides gave the structures before and after it. Those could stop at 0.05 eV/Å, so either may be a shelf and no true minimum.", "top_above_the_reactants_eV": {"rev-vdW-DF2": 1.51, "r²SCAN+rVV10": 1.63, "optB88-vdW": 1.54, "RPBE": 1.55, "range": "0.12 eV, 8% of their mean size (0.12 eV without RPBE)"}, "reaction_energy_eV": {"rev-vdW-DF2": 0.96, "r²SCAN+rVV10": 0.95, "optB88-vdW": 1.08, "RPBE": 1.26, "range": "0.31 eV, 29% of their mean size (0.13 eV without RPBE)", "signs": "agree"}, "rates": {"about": "By transition-state theory, at kT/h over the highest in free energy of the top and the two sides, with no tunnelling, diffusion or count of equivalent paths. Where two fragments meet, a constant is per site, and is to be multiplied by both coverages. The adsorbate's atoms vibrate harmonically on a rigid slab, with imaginary modes and those under 50 cm⁻¹ raised to that, which understates the entropy of what is loosely bound.", "°C": [200, 300, 400], "forward": {"rev-vdW-DF2_zero_point_change_to_the_top_eV": -0.08, "rev-vdW-DF2_prefactor_over_the_top_at_300_°C_per_s": "4.7e+12", "log10_rate_constant_per_s": {"rev-vdW-DF2": [-2.6, 0.1, 2.0], "r²SCAN+rVV10": [-3.9, -0.9, 1.1], "optB88-vdW": [-2.9, -0.2, 1.8], "RPBE": [-3.0, -0.2, 1.7], "range": [1.3, 1.0, 0.9], "range_without_RPBE": [1.3, 1.0, 0.9]}}, "backward": {"rev-vdW-DF2_zero_point_change_to_the_top_eV": 0.01, "rev-vdW-DF2_prefactor_over_the_top_at_300_°C_per_s": "2.2e+13", "log10_rate_constant_per_s": {"rev-vdW-DF2": [7.4, 8.5, 9.2], "r²SCAN+rVV10": [6.0, 7.4, 8.3], "optB88-vdW": [8.3, 9.2, 9.8], "RPBE": [10.2, 10.8, 11.2], "range": [4.2, 3.4, 2.9], "range_without_RPBE": [2.3, 1.8, 1.5]}}}, "in_rev-vdW-DF2": {"apart": {"cyclo[CCHCHCHCHCH]*": "C to 1 Si; C to 1 Ru (×2)", "CHCHCHCHCHC*": "C to 2 Ru and 1 Si (×2); C to 1 Ru (×2); H to 1 Ru"}, "along_the_path": {"before": {"eV_against_the_top_on_the_structures_mesh": -1.51, "parting_C1–C2_Å": 1.45, "bonded": "C to 1 Ru and 1 Si; C to 1 Ru (×2)"}, "top": {"eV_against_the_top_on_the_structures_mesh": 0.0, "parting_C1–C2_Å": 2.2, "bonded": "C to 2 Ru and 1 Si; C to 1 Ru (×2)"}, "after": {"eV_against_the_top_on_the_structures_mesh": -0.22, "parting_C1–C2_Å": 2.92, "bonded": "C to 2 Ru and 1 Si; C to 1 Ru and 1 Si; C to 1 Ru"}}, "at_the_top": {"bonds_to_the_slab_Å": {"C1–Si(s)": [1.85], "C1–Ru(s)": [2.09, 2.25], "C2–Ru(s)": [2.11], "C10–Ru(s)": [2.27]}, "own_bonds_Å": {"C2–C4": 1.37, "C4–C6": 1.42, "C6–C8": 1.37, "C1–C10": 1.42, "C8–C10": 1.44}, "bader_charge_e": -1.16, "bader_charges_e": {"C1": -0.96, "C2": -0.2, "C4": -0.02, "C6": -0.02, "C8": -0.03, "C10": -0.08}, "work_function_eV": {"clean": 5.14, "with_it": 4.57}, "d_band_centre_of_the_bonded_atoms_when_clean_eV": -1.33, "largest_move_of_a_slab_atom_Å": 0.31, "wavenumbers_cm-1": "260i 86 102 185 225 302 374 445 467 502 578 650 672 777 831 863 881 938 967 1029 1162 1172 1207 1256 1376 1399 1491 1538 2983 2987 3006 3059 3078", "structure_Å": "C1 0.00 0.00 1.23; C2 -0.29 -2.01 2.09; H3 -1.30 -2.40 2.29; C4 0.60 -2.12 3.12; H5 0.31 -2.79 3.94; C6 1.81 -1.39 3.31; H7 2.54 -1.78 4.01; C8 1.97 -0.11 2.84; H9 2.82 0.47 3.19; C10 0.99 0.60 2.05; H11 0.83 1.65 2.35; Si(s) -1.18 0.90 0.12; Ru(s) 1.68 0.67 -0.11; Ru(s) 0.04 -1.71 0.03"}}, "run_times": ["a search for a fragment's poses with the learned potential PET-MAD (75 atoms): 730 s on 16 vCPUs (AMD EPYC).", "a search for a step's saddles with the learned potential PET-MAD (75 atoms): 925 s on 16 vCPUs (AMD EPYC).", "rev-vdW-DF2 search for a saddle and its ends in our DFT code, with the learned potential PET-MAD choosing the steps, 2 runs (75 atoms): 411 to 586 s each on 16 vCPUs (AMD EPYC).", "rev-vdW-DF2 relaxation of a slab in our DFT code (64 atoms): 22 s on 16 vCPUs (AMD EPYC).", "rev-vdW-DF2 single point on a slab in our DFT code, with a search for lower electronic states, 3 runs (64 to 75 atoms): 13 to 249 s each on 16 vCPUs (AMD EPYC).", "r²SCAN+rVV10 single point on a slab in our DFT code, with a search for lower electronic states, 2 runs (64 to 75 atoms): 79 to 170 s each on 16 vCPUs (AMD EPYC).", "optB88-vdW single point on a slab in our DFT code, with a search for lower electronic states, 2 runs (64 to 75 atoms): 22 to 43 s each on 16 vCPUs (AMD EPYC).", "RPBE single point on a slab in our DFT code, with a search for lower electronic states, 2 runs (64 to 75 atoms): 19 to 38 s each on 16 vCPUs (AMD EPYC).", "searches for saddles and their ends with a learned potential, and not DFT (75 atoms): 20 s on one shared H100.", "rev-vdW-DF2 force constants of an adsorbate by finite differences in our DFT code, 2 runs (75 atoms): 517 to 571 s each on 16 vCPUs (AMD EPYC)."]}